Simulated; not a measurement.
{"material": "amorphous SiO₂/largely crystalline HfO₂ with an oxide layer of 50% Lu and 50% Mo", "family": "dipole layers between amorphous silica and largely crystalline hafnia", "design": {"dopant": "Lu", "codopant": "Mo", "share": 50}, "added_cations_1e14_per_cm2": {"Lu": 3.63, "Mo": 3.63}, "method": "Learned potentials made this structure. NEP89 quenched the two films, and PET-MAD relaxed them, and then, with every mass set to 25 u, melted the middle of the stack at 5000 K, held it at 3200 K for 4.5 ps, cooled it to 1400 K in 9 ps and then to 100 K, and relaxed it. r²SCAN at 500 eV (PAW, Γ point, dipole correction) then relaxed it for up to 12 steps, towards 0.12 eV/Å. Atoms tagged 0 stayed where the potentials put them, and those tagged 2 moved as one body. The undoped stacks' and crystalline oxides' values were calculated beforehand in the DFT code, with the same PAW files. A threshold shift is the vacuum step of a blank, which is the same stack with a layer of HfO₂, less this stack's.", "check_against_measurements": "This method missed its check: for six elements, differences between mean shifts were 0.32 V off, where 0.25 was allowed and predicting no change gives 0.44. That supports a large change's direction, and not its size. The other quantities are unchecked. No measured shift was compared for Lu. No measured shift was compared for Mo.", "limits": "There is no silicon channel, gate metal or fixed charge, and the layer was put at the interface by hand. The potentials have no explicit long-range electrostatics. PET-MAD's energies favour large dipoles more than r²SCAN's do, so it probably exaggerates differences between layers. The slab's free faces can set its gap. The melt's height is fixed by an assumed volume for each oxide, which the added thickness mostly repeats.", "note": "This is one small glass. Its step scatters from glass to glass by 0.6 to 1.2 V, depending on the layer, so only the mean of many is a prediction. A state's shares are as the DFT code divides it among the atoms, and another division would give other shares.", "zero_of_the_shifts": "The blank only adds HfO₂ to HfO₂, which should shift nothing, yet its vacuum step lies 0.26 ± 0.05 V from that of the stack with no layer, for an unknown cause. So the zero of these shifts is unsure by about that much, and those from the blank were mostly more negative than the measured ones. This layer's mean shift is negative from the blank and positive from the stack with no layer, so the calculation doesn't show which way it moves a threshold.", "threshold_shift_of_all_cells_V": {"mean": -0.122, "standard_error": 0.081, "cells": 127, "mean_from_the_stack_with_no_layer": 0.147}, "r2SCAN": {"vacuum_step_hafnia_less_silica_eV": -1.514, "slab_gap_eV": 2.644, "highest_filled_state_shares": {"Si": 0.0, "O": 0.95, "Hf": 0.05, "Lu": 0.0, "Mo": 0.0}, "lowest_empty_state_shares": {"Si": 0.01, "O": 0.41, "Hf": 0.0, "Lu": 0.01, "Mo": 0.56}, "threshold_shift_V": -0.03, "largest_force_left_eV_per_angstrom": 0.061, "dopants": {"Lu": {"effective_coordination_number": 5.25, "oxygen_bond_angstrom": 2.225, "share_of_its_oxygens_on_Si": 0.2, "share_of_its_oxygens_on_Hf": 0.5}, "Mo": {"effective_coordination_number": 3.9, "oxygen_bond_angstrom": 1.774, "share_of_its_oxygens_on_Si": 0.12, "share_of_its_oxygens_on_Hf": 0.35}}, "Si_O_Si_bridges": 45, "oxygens_on_one_Si": 6, "O_O_bonds": 0}, "structure_from_the_learned_potentials": {"cell_angstrom": [10.5, 10.5, 30.0], "elements": "Si O Si Si Si O O O O Si O O Si O O O O O Si O O Si O O Si Si O Si O Si O O O O Si O O Si O Si O O O Si Si O Si Si Si O Si O O O Si O O O O O O O O Si O O O O O Si O O Hf O Hf O O O O O O Hf O O O Hf Hf O Hf O O Hf Hf Hf O O Hf O Hf O O Hf Hf Hf O Hf O O O Hf O O Hf Hf Hf O O O O O O Hf O O Hf O O O O O O O O O O Hf O O Hf Hf O O O O Lu O O O Mo Mo O O O Lu Lu O Lu Mo O O O O O O O O O O O Mo", "tags": "00001001110001000001110011011001110110111000011011000011100110111100100022121212221221212222211121112112212222112212212112211122222111111211111111111111111111111111111111", "positions_angstrom": [[8.664, 9.329, 6.308], [10.185, 8.838, 6.247], [7.684, 6.596, 6.161], [7.259, 2.282, 8.587], [7.879, 8.634, 11.79], [2.057, 10.131, 6.229], [5.978, 1.662, 7.793], [2.622, 5.395, 11.129], [3.988, 7.466, 11.928], [2.723, 2.346, 9.163], [9.453, 3.037, 5.314], [3.985, 9.291, 7.704], [4.941, 5.082, 6.334], [0.217, 10.349, 10.226], [10.035, 4.465, 7.563], [1.264, 8.725, 8.293], [8.048, 9.364, 7.828], [1.68, 3.224, 8.36], [7.469, 8.053, 8.627], [3.937, 9.801, 12.956], [3.574, 7.257, 9.426], [0.63, 1.118, 11.166], [6.226, 5.941, 5.818], [8.746, 0.332, 5.698], [5.214, 4.341, 9.266], [3.836, 6.352, 10.762], [8.416, 2.32, 7.471], [8.198, 1.217, 11.292], [4.085, 3.173, 9.498], [5.539, 1.998, 6.247], [4.389, 0.881, 5.977], [0.259, 5.8, 12.391], [0.423, 7.715, 10.591], [7.662, 1.319, 9.789], [3.386, 0.126, 7.018], [1.876, 1.875, 10.443], [0.455, 4.688, 10.047], [2.026, 5.938, 6.182], [8.296, 10.217, 11.787], [3.776, 9.066, 11.556], [6.711, 3.699, 9.186], [6.88, 1.986, 5.324], [7.811, 8.13, 5.56], [4.512, 8.522, 9.005], [0.859, 4.606, 8.477], [9.68, 1.89, 11.368], [2.129, 2.251, 13.213], [1.22, 8.806, 6.671], [1.173, 4.806, 11.516], [5.117, 5.38, 10.509], [9.922, 4.499, 5.934], [8.8, 5.603, 5.539], [1.813, 5.718, 7.782], [5.887, 7.891, 8.487], [0.129, 7.417, 12.186], [1.412, 3.5, 12.44], [6.618, 8.539, 12.756], [4.932, 5.23, 7.938], [3.539, 5.602, 5.716], [2.42, 9.362, 10.726], [1.289, 0.95, 12.654], [0.9, 5.006, 5.418], [4.844, 9.41, 10.342], [1.088, 9.004, 9.887], [7.803, 8.145, 10.213], [9.098, 7.822, 12.479], [4.967, 3.49, 6.023], [1.839, 7.519, 5.928], [1.171, 8.127, 13.165], [8.409, 1.913, 5.9], [7.998, 6.759, 7.775], [3.024, 1.074, 8.262], [6.087, 5.189, 23.16], [7.199, 3.44, 22.87], [4.871, 0.024, 20.517], [9.92, 10.437, 22.672], [4.152, 9.507, 16.184], [7.53, 1.69, 24.684], [5.807, 5.947, 13.453], [4.721, 1.687, 24.636], [9.919, 3.432, 22.668], [3.423, 10.437, 24.259], [0.677, 5.153, 21.029], [1.951, 10.436, 22.867], [7.2, 10.442, 22.87], [4.721, 6.667, 20.55], [0.835, 1.686, 23.149], [0.353, 7.066, 19.208], [0.837, 8.687, 23.152], [2.279, 8.688, 24.681], [2.278, 1.689, 24.675], [8.675, 3.437, 24.257], [0.837, 5.186, 23.15], [10.244, 3.348, 20.461], [8.639, 2.067, 20.192], [5.686, 0.243, 18.692], [6.088, 8.691, 23.158], [0.306, 10.066, 18.85], [1.948, 8.764, 19.311], [5.69, 3.382, 14.326], [4.671, 10.44, 22.676], [9.319, 6.862, 20.423], [1.763, 5.501, 19.296], [8.674, 10.439, 24.259], [7.532, 5.188, 24.686], [3.788, 0.323, 17.655], [9.973, 1.688, 24.628], [4.721, 5.188, 24.634], [1.949, 6.937, 22.868], [6.085, 1.69, 23.159], [0.143, 9.786, 15.552], [5.189, 6.315, 18.609], [3.424, 6.936, 24.26], [3.421, 3.437, 24.259], [9.861, 10.468, 20.616], [9.918, 6.936, 22.668], [4.721, 8.686, 24.631], [5.674, 8.626, 20.871], [2.278, 5.187, 24.68], [8.584, 8.916, 20.385], [8.662, 4.771, 20.484], [8.677, 6.937, 24.26], [7.531, 8.693, 24.685], [0.602, 1.618, 21.047], [7.062, 3.45, 20.408], [0.875, 3.716, 18.793], [4.67, 6.937, 22.675], [9.973, 5.185, 24.625], [4.67, 3.437, 22.676], [1.95, 3.439, 22.863], [9.973, 8.682, 24.628], [3.894, 7.215, 15.07], [2.781, 7.131, 20.225], [6.297, 7.757, 16.902], [3.743, 2.434, 17.538], [7.042, 5.901, 17.499], [0.067, 4.053, 15.589], [7.199, 6.94, 22.875], [4.11, 7.506, 17.198], [4.397, 4.227, 18.154], [4.076, 8.779, 18.738], [0.741, 8.98, 21.045], [3.584, 4.714, 19.917], [9.185, 5.355, 17.688], [1.56, 2.716, 16.715], [0.136, 6.9, 15.647], [7.767, 6.94, 19.077], [3.056, 0.187, 19.715], [4.667, 5.507, 14.612], [5.518, 1.994, 13.35], [2.159, 2.28, 14.79], [3.796, 2.129, 12.738], [5.925, 1.744, 21.003], [1.666, 8.341, 15.12], [7.075, 8.975, 18.654], [5.783, 0.678, 14.448], [5.297, 8.966, 14.266], [9.65, 5.478, 15.983], [8.63, 9.934, 17.487], [2.873, 5.442, 17.484], [3.357, 4.678, 13.94], [7.924, 5.648, 15.51], [6.975, 1.96, 12.194], [5.294, 5.128, 16.385], [6.022, 5.182, 21.074], [2.101, 8.095, 17.358], [10.001, 1.77, 16.865], [1.829, 0.584, 17.166], [6.463, 4.009, 18.563], [10.265, 0.07, 17.074]]}, "structure_after_r2SCAN": {"cell_angstrom": [10.5, 10.5, 30.0], "elements": "Si O Si Si Si O O O O Si O O Si O O O O O Si O O Si O O Si Si O Si O Si O O O O Si O O Si O Si O O O Si Si O Si Si Si O Si O O O Si O O O O O O O O Si O O O O O Si O O Hf O Hf O O O O O O Hf O O O Hf Hf O Hf O O Hf Hf Hf O O Hf O Hf O O Hf Hf Hf O Hf O O O Hf O O Hf Hf Hf O O O O O O Hf O O Hf O O O O O O O O O O Hf O O Hf Hf O O O O Lu O O O Mo Mo O O O Lu Lu O Lu Mo O O O O O O O O O O O Mo", "tags": "00001001110001000001110011011001110110111000011011000011100110111100100022121212221221212222211121112112212222112212212112211122222111111211111111111111111111111111111111", "positions_angstrom": [[8.664, 9.329, 6.308], [10.185, 8.838, 6.247], [7.684, 6.596, 6.161], [7.259, 2.282, 8.587], [7.892, 8.685, 11.752], [2.057, 10.131, 6.229], [5.978, 1.662, 7.793], [2.58, 5.368, 10.964], [3.928, 7.378, 11.908], [2.747, 2.358, 9.144], [9.453, 3.037, 5.314], [3.985, 9.291, 7.704], [4.941, 5.082, 6.334], [0.244, 10.367, 10.207], [10.035, 4.465, 7.563], [1.264, 8.725, 8.293], [8.048, 9.364, 7.828], [1.68, 3.224, 8.36], [7.469, 8.053, 8.627], [3.802, 9.634, 13.091], [3.571, 7.252, 9.38], [0.682, 1.124, 11.143], [6.226, 5.941, 5.818], [8.746, 0.332, 5.698], [5.228, 4.336, 9.251], [3.815, 6.322, 10.692], [8.416, 2.32, 7.471], [8.271, 1.249, 11.245], [4.115, 3.161, 9.472], [5.539, 1.998, 6.247], [4.389, 0.881, 5.977], [0.287, 5.849, 12.369], [0.353, 7.722, 10.528], [7.717, 1.294, 9.749], [3.386, 0.126, 7.018], [1.933, 1.876, 10.437], [0.377, 4.689, 10.026], [2.026, 5.938, 6.182], [8.346, 10.261, 11.787], [3.736, 8.988, 11.613], [6.726, 3.694, 9.196], [6.88, 1.986, 5.324], [7.811, 8.13, 5.56], [4.512, 8.522, 9.005], [0.859, 4.606, 8.477], [9.748, 1.916, 11.346], [2.247, 2.313, 13.066], [1.22, 8.806, 6.671], [1.147, 4.834, 11.457], [5.113, 5.366, 10.497], [9.922, 4.499, 5.934], [8.8, 5.603, 5.539], [1.813, 5.718, 7.782], [5.887, 7.891, 8.487], [0.101, 7.453, 12.128], [1.438, 3.536, 12.366], [6.586, 8.638, 12.655], [4.932, 5.23, 7.938], [3.539, 5.602, 5.716], [2.4, 9.317, 10.755], [1.375, 0.976, 12.627], [0.9, 5.006, 5.418], [4.802, 9.366, 10.394], [1.083, 9.003, 9.877], [7.827, 8.174, 10.197], [9.074, 7.838, 12.471], [4.967, 3.49, 6.023], [1.839, 7.519, 5.928], [1.158, 8.237, 13.02], [8.409, 1.913, 5.9], [7.998, 6.759, 7.775], [3.024, 1.074, 8.262], [6.138, 5.57, 22.816], [7.249, 3.82, 22.525], [4.99, 0.365, 20.177], [9.97, 10.817, 22.328], [4.203, 9.84, 16.004], [7.58, 2.07, 24.339], [5.943, 6.005, 13.185], [4.771, 2.067, 24.291], [9.97, 3.812, 22.324], [3.473, 10.817, 23.914], [0.737, 5.506, 20.689], [2.001, 10.816, 22.522], [7.251, 10.822, 22.526], [4.839, 7.195, 20.173], [0.886, 2.067, 22.805], [0.477, 7.408, 18.865], [0.888, 9.067, 22.807], [2.329, 9.068, 24.337], [2.328, 2.07, 24.331], [8.725, 3.817, 23.912], [0.887, 5.566, 22.806], [10.306, 3.706, 20.124], [8.719, 2.416, 19.88], [5.725, 0.522, 18.324], [6.138, 9.071, 22.814], [0.381, 10.394, 18.523], [2.024, 9.044, 19.056], [5.763, 3.552, 14.149], [4.722, 10.82, 22.331], [9.428, 7.241, 20.057], [1.896, 5.788, 19.016], [8.725, 10.819, 23.914], [7.582, 5.568, 24.342], [3.813, 0.792, 17.328], [10.023, 2.068, 24.284], [4.772, 5.568, 24.29], [2.0, 7.317, 22.524], [6.135, 2.07, 22.815], [0.32, 10.119, 15.238], [5.362, 6.561, 18.276], [3.474, 7.316, 23.916], [3.471, 3.817, 23.914], [9.921, 10.864, 20.268], [9.968, 7.316, 22.324], [4.771, 9.067, 24.287], [5.871, 9.041, 20.632], [2.328, 5.567, 24.336], [8.68, 9.291, 19.992], [8.744, 5.151, 20.139], [8.727, 7.317, 23.915], [7.581, 9.073, 24.341], [0.688, 1.986, 20.697], [7.133, 3.864, 20.108], [0.957, 4.044, 18.457], [4.72, 7.317, 22.331], [10.023, 5.565, 24.281], [4.72, 3.817, 22.332], [2.0, 3.819, 22.519], [10.023, 9.062, 24.283], [4.052, 7.465, 14.856], [2.833, 7.376, 20.007], [6.342, 8.118, 16.502], [3.811, 2.82, 17.174], [7.201, 6.201, 17.143], [0.259, 4.47, 15.246], [7.25, 7.321, 22.531], [4.194, 7.792, 16.99], [4.546, 4.569, 17.852], [4.308, 8.8, 18.733], [0.789, 9.329, 20.72], [3.643, 4.915, 19.555], [9.313, 5.653, 17.36], [1.572, 3.1, 16.418], [0.424, 7.281, 15.518], [7.892, 7.315, 18.676], [3.176, 0.439, 19.298], [4.758, 5.748, 14.345], [5.606, 2.164, 13.191], [2.376, 2.4, 14.629], [3.893, 2.17, 12.529], [5.99, 2.102, 20.639], [2.035, 8.887, 14.715], [7.199, 9.334, 18.258], [5.864, 0.843, 14.286], [5.55, 9.146, 14.352], [9.86, 5.913, 15.68], [8.73, 10.252, 17.094], [3.046, 5.88, 17.202], [3.448, 4.861, 13.738], [8.129, 6.194, 15.209], [7.083, 2.094, 12.085], [5.48, 5.377, 16.056], [6.093, 5.588, 20.718], [2.275, 8.575, 17.114], [10.06, 2.102, 16.492], [1.866, 0.982, 16.899], [6.608, 4.319, 18.232], [10.382, 0.406, 16.737]]}, "run_times": ["melt and quench of 2 cells with the learned potential PET-MAD, 64 runs (170 atoms): 2,502 to 6,261 s each on 4 vCPUs (AMD EPYC, Intel Xeon).", "r²SCAN relaxation, 128 runs (170 atoms): 121 to 1,230 s each on 16 vCPUs (AMD EPYC, Intel Xeon).", "HSE06 single point, 4 runs (170 atoms): 420 to 879 s each on 16 vCPUs (AMD EPYC)."]}